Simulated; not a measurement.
{"formula": "NaInW2O8", "space_group": "P2/c", "property": "surface energy and band edges", "of": {"face": "(0 1 0)", "termination": "4 O, with NaIn at 0.34 Å beneath it as cut"}, "method": {"name": "r²SCAN on a slab, with HSE06 for the band edges that are marked so", "program": "dft", "known_error": "In our tests on ten faces, ionisation energies were on average 0.4 eV off in HSE06 and 0.8 in r²SCAN, and up to 1.1 and 1.7 too low (MgO), and seven faces' affinities 0.3 and 0.4 eV off on average, and up to 0.9 and 1.2; the surface energy is untested."}, "notes": ["The cut breaks 7.9 In–O (2.29 Å) and 7.9 Na–O (2.41 Å) bonds per nm², for the two new faces together.", "The slab is bare and stoichiometric. A learned potential (PET-OMat) chose its cut and starting positions, from which r²SCAN relaxed it, with its middle held. A reconstruction may have been missed.", "The values leave out spin–orbit coupling.", "The remaining notes are on the crystal's structure and ground state.", "In a wide-gap oxide of Ti, V, Nb, Ta, Mo or W, the gap in r²SCAN is typically 0 to 15% below the measured edge of absorption, by our tests."], "structure": {"cell": {"a": 10.077, "b": 5.835, "c": 5.037, "beta": 90.96}, "sites": [["Na", "2e", 0, 0.1829, 0.25], ["In", "2f", 0.5, 0.1859, 0.25], ["W", "4g", 0.2545, 0.3213, 0.7529], ["O", "4g", 0.1405, 0.1298, 0.621], ["O", "4g", 0.1652, 0.4063, 0.059], ["O", "4g", 0.3663, 0.3949, 0.4506], ["O", "4g", 0.3823, 0.1237, 0.8959]], "relaxed_in": "r²SCAN", "starting_structure": "a measured one from the Crystallography Open Database", "slab": {"atoms": 72, "thickness_A": 17.5, "surface_cell": {"a": 5.04, "b": 10.08, "gamma": 89.0}}}, "values": {"surface_energy_J_per_m2": 0.49, "ionisation_energy_eV": 7.31, "electron_affinity_eV": 3.6, "ionisation_energy_hse06_eV": 8.07, "electron_affinity_hse06_eV": 3.29, "gap_at_face_eV": 3.71, "tensile_surface_stress_averaged_over_directions_N_per_m": 0.7, "outer_atoms_move_out_from_slab_middle_A": {"O": 0.02}}, "ground_state": {"method": "r²SCAN", "program": "dft", "energy_above_hull_meV_per_atom": 0, "magnetic_order": "none"}, "run_times": {"this_property": ["The learned potential PET-OMat, first guess at the structure, which DFT may not use (24 atoms): 12 s on 4 vCPUs (Intel Xeon).", "The learned potential PET-OMat, screening and relaxations of candidate slabs, 4 runs: from 2.1 min (at most 128 atoms, 1 face) to 8.8 min (at most 128 atoms, 14 faces) on 16 vCPUs, summing to 20 min.", "r²SCAN relaxation in a fixed cell, 6 runs (cell with vacuum): from 31 s (48 atoms, 12 k-points, 5 steps) to 81 s (96 atoms, 8 k-points, 6 steps) on 16 vCPUs, summing to 4.8 min.", "r²SCAN single point, 8 runs (cell with vacuum): from 13 s (72 atoms, 8 k-points) to 48 s (72 atoms, 16 k-points) on 16 vCPUs, summing to 3.9 min.", "r²SCAN single point, 4 runs: from 13 s (24 atoms, 40 k-points) to 47 s (48 atoms, 6 k-points, cell with vacuum) on 4 vCPUs, summing to 98 s.", "r²SCAN single point with band energies, 3 runs (cell with vacuum): from 75 s (72 atoms, 8 k-points, bands at 22 k-points) to 2.1 min (96 atoms, 8 k-points, bands at 22 k-points) on 16 vCPUs (Intel Xeon), summing to 5.2 min.", "r²SCAN single point with band energies, 2 runs (24 atoms, bands at 1 k-point): 5 s (18 k-points) and 6 s (24 k-points) on 4 vCPUs (AMD EPYC).", "HSE06 single point with band energies (24 atoms, 18 k-points, bands at 7 k-points): 36 s on 16 vCPUs (Intel Xeon).", "HSE06 single point, 3 runs (cell with vacuum): from 86 s (48 atoms, 6 k-points) to 4.9 min (72 atoms, 6 k-points) on 16 vCPUs (Intel Xeon), summing to 8.7 min.", "Together these used 12 vCPU-hours.", "These runs were for 3 cuts of its faces together."]}}